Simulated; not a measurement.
{"formula": "KCaCdBr5", "space_group": "C2/c", "property": "Bader charges", "method": {"name": "r²SCAN+rVV10, with Bader's analysis of the density", "program": "our DFT code", "known_error": "In our tests on over 100 crystals, our DFT code's and VASP's mean charges of an element differed by 0.01 e in the median, and by about 0.3 e at most, in perchlorates, where our DFT code's match a calculation with all the electrons."}, "notes": ["Sites are numbered by element in the order of the structure's list, and are given only where an element's atoms differ by 0.05 e or more.", "A Bader charge is not an oxidation state: in a salt it's usually smaller, and in an alloy it also counts how the atoms share the space.", "Our own script averages the atoms' charges, and gives any maximum of the density on a bond between two like atoms of a non-metal or metalloid to those atoms.", "The remaining notes are on the crystal's structure and ground state.", "The gap of a halide in r²SCAN+rVV10 is typically 25 to 35% too narrow, by our tests."], "structure": {"cell": {"a": 9.327, "b": 12.521, "c": 10.224, "beta": 112.34}, "sites": [["K", "4e", 0, 0.3495, 0.25], ["Ca", "4a", 0, 0, 0], ["Cd", "4e", 0, 0.682, 0.25], ["Br", "4e", 0, 0.0903, 0.25], ["Br", "8f", 0.1323, 0.2065, 0.6142], ["Br", "8f", 0.1808, 0.4393, 0.9556]], "relaxed_in": "r²SCAN+rVV10", "starting_structure": "a calculated one from the Alexandria database"}, "values": {"mean_charges_e": {"K": 0.87, "Ca": 1.57, "Cd": 1.04, "Br": -0.69}, "charges_of_unlike_sites_e": {"Br1": -0.79, "Br2": -0.67, "Br3": -0.68}, "mean_basin_volumes_Å3": {"K": 23.5, "Ca": 13.8, "Cd": 21.3, "Br": 42.8}}, "ground_state": {"method": "r²SCAN+rVV10", "program": "our DFT code", "energy_above_hull_meV_per_atom": 58, "magnetic_order": "none"}, "run_times": {"this_property": ["Our DFT code, r²SCAN+rVV10 single point with Bader charges (16 atoms, 84 k-points): 24 s on 16 vCPUs (Intel Xeon)."]}}